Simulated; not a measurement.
{"formula": "C8H5NOS2", "space_group": "Pna2_1", "property": "orbital make-up of the electronic states", "method": {"name": "r²SCAN+rVV10, with Löwdin's projections of the states", "program": "our DFT code", "known_error": "In our tests on 61 crystals, our DFT code and VASP agreed within 0.05 eV on a centre and 1 point on a share nine times in ten, but another choice of orbitals often changes a share by 10 to 60% of itself, and typically moves a centre by 0.1 eV, or by 0.3 for an early metal's d and 0.7 for a metal's p."}, "notes": ["Our DFT code projects the states on free atoms' orbitals, made orthogonal by Löwdin's method, and our own script averages over energy, so counts and shares are approximate.", "A shell's centre is the mean energy of the middle 80% of its filled states, over all its element's atoms, and its marks are the means around their 10% and 90% points. Its count includes its share of the bonds, so a formally empty shell has one too.", "Energies are from the valence-band top, and states are counted down to −12 eV. A shell may have gaps between its marks, so its centre is a mean and needn't be a level. Weight in a distant band can pull a mark far out, and the centre too.", "The shares of the highest filled and the lowest empty state are means over any states that are degenerate with them. Those within 0.3 eV can differ, since a flatter band nearby can outweigh that state.", "The rest of the states lies in shells that aren't named, such as most elements' outer s, or in no orbital, as between the atoms.", "The remaining notes are on the crystal's structure and ground state.", "In a crystal of molecules, the gap in r²SCAN+rVV10 was typically 35 to 45% narrower than by G₀W₀ in our tests."], "caution": "Some of these results are doubtful; see the notes after them.", "structure": {"cell": {"a": 11.069, "b": 5.376, "c": 12.976}, "sites": [["C", "4a", 0.0061, 0.0417, 0], ["C", "4a", 0.0386, 0.5535, 0.3363], ["C", "4a", 0.0431, 0.8621, 0.0699], ["C", "4a", 0.0683, 0.3875, 0.8803], ["C", "4a", 0.0945, 0.1935, 0.9556], ["C", "4a", 0.115, 0.7685, 0.7612], ["C", "4a", 0.165, 0.8379, 0.0938], ["C", "4a", 0.2454, 0.0009, 0.0472], ["H", "4a", 0.023, 0.2547, 0.6077], ["H", "4a", 0.0889, 0.9336, 0.4817], ["H", "4a", 0.1236, 0.6456, 0.3533], ["H", "4a", 0.1586, 0.4936, 0.5643], ["H", "4a", 0.1976, 0.6983, 0.147], ["O", "4a", 0.1621, 0.9414, 0.7169], ["N", "4a", 0.2122, 0.174, 0.9798], ["S", "4a", 0.0414, 0.3109, 0.2499], ["S", "4a", 0.1932, 0.5636, 0.8436]], "relaxed_in": "r²SCAN+rVV10", "starting_structure": "a measured one from the Crystallography Open Database"}, "values": {"filled_shells": {"C 2p": {"electrons_per_atom": 2.7, "centre_eV": -5.21, "lower_mark_eV": -9.7, "upper_mark_eV": -1.3}, "H 1s": {"electrons_per_atom": 0.7, "centre_eV": -6.22, "lower_mark_eV": -10.2, "upper_mark_eV": -3.4}, "O 2p": {"electrons_per_atom": 4.6, "centre_eV": -3.98, "lower_mark_eV": -7.1, "upper_mark_eV": -0.9}, "N 2p": {"electrons_per_atom": 3.6, "centre_eV": -3.69, "lower_mark_eV": -9.4, "upper_mark_eV": -0.9}, "S 3p": {"electrons_per_atom": 3.8, "centre_eV": -3.47, "lower_mark_eV": -7.9, "upper_mark_eV": -0.8}}, "shares_within_0.3_eV_of_the_valence_band_top_percent": {"C 2p": 56, "S 3p": 28, "O 2p": 12, "N 2p": 3, "the rest": 1}, "shares_within_0.3_eV_of_the_conduction_band_bottom_percent": {"C 2p": 74, "N 2p": 11, "S 3p": 7, "O 2p": 1, "the rest": 6}, "shares_of_the_highest_filled_state_percent": {"C 2p": 58, "S 3p": 26, "O 2p": 12, "N 2p": 3, "the rest": 1}, "shares_of_the_lowest_empty_state_percent": {"C 2p": 79, "N 2p": 7, "S 3p": 6, "the rest": 7}}, "ground_state": {"method": "r²SCAN+rVV10", "program": "our DFT code", "energy_above_hull_meV_per_atom": 258, "magnetic_order": "none"}, "notes_on_the_results": {"notes": ["What a shell has below the lowest energy that is counted, as in the 2s bands of N, O and F, is left out, so its count can be short. That limit may run through a band here, so the marks and centres of H 1s may depend on it.", "The remaining notes are on the crystal's structure and ground state.", "Its volume ends 5% smaller than in the measured structure from which it began. The calculation leaves out thermal and zero-point expansion."]}, "run_times": {"this_property": ["Our DFT code, r²SCAN+rVV10 single point with density of states (68 atoms, 45 k-points, 275-point k-mesh for the density of states): 3.0 min on 16 vCPUs (Intel Xeon)."]}}